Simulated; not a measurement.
{"step": "CHOH* → HCO* + H*", "face": "hexagonal MoSi₂(10-11)", "about": "Part of a network of reactions for the thermal atomic layer deposition of MoSi2 on itself. The slab was cut from the crystal at rev-vdW-DF2's lattice (a = 4.612, c = 6.600 Å), and is 6.8 Å thick, with its lowest 45% of atoms held and Si outermost. In rev-vdW-DF2 it had the lowest surface energy, by only 0.7%, of 24 endings of 6 low-index faces that aren't polar, each in its smallest cell, at chemical potentials midway between those of the film's equilibria with its two neighbouring solids. In rev-vdW-DF2's tests of this slab with Cl, CO and an adatom, a finer k-mesh than the energies' moved an energy of adsorption by up to 0.02 eV (1.5%), a wider cell (where the site was the same) by 0.02 eV (1.3%), and more held layers by 0.03 eV (2.0%), where the percentages are of those energies' mean size. The solid MoSi2 of a cycle's reactions is the usual form, against which this one's static energy is +0.028 eV an atom in rev-vdW-DF2. The film is taken to be this form of the crystal, though it may grow in another, or be amorphous.", "method": "Plane-wave PAW DFT in our DFT code. rev-vdW-DF2 made the structures and vibrations, from starts that learned potentials proposed, and r²SCAN+rVV10, optB88-vdW and RPBE are single points on those structures. optB88-vdW is close kin to rev-vdW-DF2, so their agreement shows little, and RPBE has no dispersion, so it binds large fragments too weakly. A star marks what is adsorbed. Each fragment is alone in its cell on a clean face, where a film that grows is crowded and rough. Energies are electronic, with no zero-point energy unless they say so. The slab is Mo18Si42, with its lowest 27 atoms held, in a cell of 1.07 nm² by 22.5 Å, with a dipole correction. Its k-mesh is 2×2 shifted for structures and 3×3 for energies, which are extrapolated from a Gaussian smearing of 0.2 eV. Each energy had a search for lower electronic states. rev-vdW-DF2's also tested for a magnet, and the other methods have spin only where it found one. Wavenumbers are with the slab held still, so by the reduced mass the stretch of a bond to one of its atoms is too low, by up to about half where that atom is much the lighter. Reactants and products are each at their lowest found, and apart, from runs that aren't among those timed here. Atoms count as bonded within 1.22 times the sum of their covalent radii plus 0.1 Å, and hollows of different stacking aren't told apart.", "search": "The learned potential PET-MAD began 18 scans and 40 guesses with the bonds half made, and refined the lowest, which it also tried at 24 other places. Another learned potential climbed from 32 copies of the lowest tops. DFT tried 2 of the lowest paths, and a lower one may exist. Moves between sites and conformers are taken to be faster than the step. One calculator jumped between all these structures, which is the likely cause of any warning on its trajectory's energy.", "known_errors": ["Against 15 barriers of small molecules on Ru, Rh, Ir and NiAl, derived from measurements (three are those of functionals that match molecular beams, one of them RPBE), the mean absolute error was 0.41 eV (46% of the mean size) in rev-vdW-DF2, 0.50 (55%) in r²SCAN+rVV10, 0.35 (39%) in optB88-vdW and 0.16 (18%) in RPBE. On average rev-vdW-DF2 put the 7 from the gas 0.56 eV (77%) too low, the 5 splittings on the surface 0.29 eV (31%) too low and the 3 recombinations 0.28 eV (22%) too high. In rev-vdW-DF2, 29 differences between them of over 0.2 eV (0.87 on average) were 58% off, and 86% had the right sign. So rev-vdW-DF2 missed our pass mark (0.2 eV and 25%, with differences under 50% off and 85% right in sign). RPBE met it. Trends between faces are barely tested. No measured case had a halogen, a precursor or a large ligand, or was on Mo or a silicide.", "A random 162 steps were searched again on PET-MAD alone, about three times as hard and from another seed. In rev-vdW-DF2 its top was over 0.1 eV lower (about 14% of a typical barrier) in 24, and that much higher in 11. Only 10 of the lower ones were converged saddles that lead to the products, and those were at most 0.5 eV lower.", "As a test of the program alone, VASP made r²SCAN+rVV10 single points on the same structures for 1099 steps of smaller fragments without spin. Its barriers differed from our DFT code's by a mean 0.004 eV (0.6% of their mean size), and by at most 0.03."], "outcome": "The top is a saddle that was converged on DFT's forces, with a negative curvature along its mode. DFT relaxations from its two sides gave the structures before and after it. Those could stop at 0.05 eV/Å, so either may be a shelf and no true minimum.", "top_above_the_reactants_eV": {"rev-vdW-DF2": 0.69, "r²SCAN+rVV10": 0.72, "optB88-vdW": 0.72, "RPBE": 1.03, "range": "0.34 eV, 43% of their mean size (0.03 eV without RPBE)"}, "reaction_energy_eV": {"rev-vdW-DF2": -0.8, "r²SCAN+rVV10": -0.84, "optB88-vdW": -0.9, "RPBE": -0.36, "range": "0.54 eV, 74% of their mean size (0.10 eV without RPBE)", "signs": "agree"}, "rates": {"about": "By transition-state theory, at kT/h over the highest in free energy of the top and the two sides, with no tunnelling, diffusion or count of equivalent paths. Where two fragments meet, a constant is per site, and is to be multiplied by both coverages. The adsorbate's atoms vibrate harmonically on a rigid slab, with imaginary modes and those under 50 cm⁻¹ raised to that, which understates the entropy of what is loosely bound.", "°C": [200, 300, 400], "forward": {"rev-vdW-DF2_zero_point_change_to_the_top_eV": -0.17, "rev-vdW-DF2_prefactor_over_the_top_at_300_°C_per_s": "1.6e+12", "log10_rate_constant_per_s": {"rev-vdW-DF2": [6.7, 7.6, 8.3], "r²SCAN+rVV10": [6.4, 7.4, 8.1], "optB88-vdW": [6.3, 7.4, 8.1], "RPBE": [3.0, 4.7, 5.8], "range": [3.7, 2.9, 2.5], "range_without_RPBE": [0.4, 0.2, 0.2]}}, "backward": {"rev-vdW-DF2_zero_point_change_to_the_top_eV": -0.04, "rev-vdW-DF2_prefactor_over_the_top_at_300_°C_per_s": "8.7e+12", "log10_rate_constant_per_s": {"rev-vdW-DF2": [-2.5, 0.2, 2.1], "r²SCAN+rVV10": [-3.2, -0.3, 1.7], "optB88-vdW": [-3.9, -0.9, 1.2], "RPBE": [-1.4, 1.1, 2.9], "range": [2.5, 2.0, 1.7], "range_without_RPBE": [1.4, 1.1, 0.9]}}}, "in_rev-vdW-DF2": {"apart": {"CHOH*": "C to 2 Si", "HCO*": "C to 1 Mo and 1 Si; O to 1 Mo and 1 Si", "H*": "H to 1 Mo and 1 Si"}, "along_the_path": {"before": {"eV_against_the_top_on_the_structures_mesh": -0.21, "parting_O3–H4_Å": 1.0, "bonded": "C to 2 Si; O to 1 Si"}, "top": {"eV_against_the_top_on_the_structures_mesh": 0.0, "parting_O3–H4_Å": 1.24, "bonded": "C to 2 Si; O to 1 Si; H to 1 Mo"}, "after": {"eV_against_the_top_on_the_structures_mesh": -0.76, "parting_O3–H4_Å": 2.19, "bonded": "C to 2 Si; O to 1 Si; H to 1 Mo"}}, "at_the_top": {"bonds_to_the_slab_Å": {"C1–Si(s)": [1.9, 2.0], "O3–Si(s)": [1.84], "H4–Mo(s)": [2.07]}, "own_bonds_Å": {"C1–H2": 1.09, "C1–O3": 1.45, "O3–H4": 1.24}, "bader_charge_e": -1.65, "bader_charges_e": {"C1": -0.77, "H2": 0.07, "O3": -1.18, "H4": 0.22}, "work_function_eV": {"clean": 5.07, "with_it": 4.91}, "d_band_centre_of_the_bonded_atoms_when_clean_eV": -0.28, "largest_move_of_a_slab_atom_Å": 0.29, "wavenumbers_cm-1": "1223i 297 324 419 470 593 806 891 944 1061 1209 3042", "structure_Å": "C1 0.00 0.00 0.76; H2 0.55 -0.10 1.70; O3 -0.86 1.16 0.83; H4 -0.22 2.04 0.23; Si(s) 1.14 0.01 -0.88; Si(s) -0.90 -1.52 0.05; Si(s) -2.04 1.06 -0.57; Mo(s) 0.27 2.40 -1.75"}}, "run_times": ["a search for a fragment's poses with the learned potential PET-MAD (64 atoms): 220 s on 16 vCPUs (Intel Xeon).", "a search for a step's saddles with the learned potential PET-MAD (64 atoms): 731 s on 16 vCPUs (AMD EPYC).", "rev-vdW-DF2 search for a saddle and its ends in our DFT code, with the learned potential PET-MAD choosing the steps (64 atoms): 377 s on 16 vCPUs (Intel Xeon).", "rev-vdW-DF2 relaxation of a slab in our DFT code (60 atoms): 35 s on 16 vCPUs (Intel Xeon).", "rev-vdW-DF2 single point on a slab in our DFT code, with a search for lower electronic states, 3 runs (60 to 64 atoms): 17 to 202 s each on 16 vCPUs (AMD EPYC).", "r²SCAN+rVV10 single point on a slab in our DFT code, with a search for lower electronic states, 2 runs (60 to 64 atoms): 61 to 234 s each on 16 vCPUs (AMD EPYC, Intel Xeon).", "optB88-vdW single point on a slab in our DFT code, with a search for lower electronic states, 2 runs (60 to 64 atoms): 31 to 101 s each on 16 vCPUs (AMD EPYC, Intel Xeon).", "RPBE single point on a slab in our DFT code, with a search for lower electronic states, 2 runs (60 to 64 atoms): 16 to 34 s each on 16 vCPUs (AMD EPYC, Intel Xeon).", "searches for saddles and their ends with a learned potential, and not DFT (64 atoms): 17 s on one shared H100.", "rev-vdW-DF2 force constants of an adsorbate by finite differences in our DFT code (64 atoms): 1,030 s on 16 vCPUs (Intel Xeon)."]}